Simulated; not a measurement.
{"formula": "LuTaO4", "space_group": "P2/c", "property": "point defect", "of": {"defect": "Lu on Ta's site"}, "method": {"name": "r²SCAN supercell at one k-point, searched from several starting structures in PBEsol, corrected for its size, and set against HSE06's band edges", "program": "VASP 6.6.1, with our DFT code for the band edges and the permittivity, and pydefect 0.10.1 for the correction", "known_error": "This sort of defect wasn't checked systematically, but donors' levels deeper than 0.1 eV were 0.4 eV from measured ones on average, and anion vacancies' 0.6 eV, and localised holes were up to 0.8 eV too deep; formation energies were 0.5 eV off for Schottky and Frenkel pairs, nearly all in halides, and a like calculation of neutral oxygen vacancies was 0.8 eV off."}, "notes": ["Charges from +2 to −2 were calculated, in a supercell of 96 atoms whose images lie 10.9 Å apart. There, at one mean-value k-point, away from Γ, VASP relaxed 15 defect structures with PBEsol, and then, with r²SCAN, the best at each charge that the defect held. A relaxation stops, often at its first step in the second functional, once it is predicted to gain under 4 meV more in the first or 8 meV in the second, and that gain is counted. One that runs out of steps may have up to 50 meV left. The size correction (after Kumagai and Oba) uses a static permittivity of 14 to 26 by axis.", "Each charge's spin was chosen in PBEsol, at a k-point that splits degenerate levels, so a higher one may be the true one. Only the nearest neighbours are listed, so longer bonds may be left out. In such a compound of Ta, HSE06's gap may be too wide as well as too narrow, and the levels' depths err with it. The edges' error also passes into the formation energies of charged states, and of those with a shallow or localised carrier.", "The remaining notes are on the crystal's structure and ground state.", "In a wide-gap oxide of Ti, V, Nb, Ta, Mo or W, the gap in r²SCAN is typically 0 to 15% below the measured edge of absorption, by our tests.", "With spin–orbit coupling a gap in r²SCAN is usually too narrow, so it needn't be nearer the real one than the gap without."], "caution": "Some of these results are doubtful; see the notes after them.", "values": {"host_band_gap_eV": 5.75, "stable_charges": [0, -1, -2], "further_charges_may_be_stable": true, "transition_levels": [{"charges": "0/-1", "above_valence_band_eV": null, "below_conduction_band_eV": null}, {"charges": "-1/-2", "above_valence_band_eV": 1.75, "below_conduction_band_eV": 4.0, "kind": "hole localised at the defect"}], "formation_energy_with_fermi_level_at_valence_band_top_eV": {"0": 3.47, "-1": 4.54, "-2": 6.29}, "formation_energy_with_fermi_level_in_mid_gap_eV": 0.54, "growth_for_these_energies": {"favours_the_defect": "most", "chemical_potentials_from_elements_at_0_K_eV": {"Lu": -8.0, "Ta": -8.75}, "in_equilibrium_with": ["O₂ gas at 1000 K and 1 bar", "solid Lu₂O₃ from the Materials Project"]}, "opposite_growth": {"chemical_potentials_from_elements_at_0_K_eV": {"Lu": -3.91, "Ta": -0.11}, "in_equilibrium_with": ["solid Ta₄O₅ (structure by analogy)", "solid Ta₂O₅ (structure by analogy)"], "adds_to_formation_energy_eV": 4.55}, "unpaired_electrons": {"0": 2, "-1": 1, "-2": 0}, "capture_of_a_carrier": {"charge_before": -1, "captures": "electron", "zero_phonon_line_eV": 4.0, "relaxation_energy_eV": 1.0, "mean_phonon_energy_meV": 49, "huang_rhys_factor": 20.5, "classical_barrier_to_nonradiative_capture_eV": 2.27, "emission_peak_if_radiative_eV": 3.01, "emission_width_at_300_K_eV": 0.6}}, "structure": {"cell": {"a": 5.054, "b": 5.426, "c": 5.232, "beta": 96.04}, "sites": [["Lu", "2e", 0, 0.231, 0.25], ["Ta", "2f", 0.5, 0.6968, 0.25], ["O", "4g", 0.2476, 0.0832, 0.595], ["O", "4g", 0.2669, 0.4328, -0.001]], "relaxed_in": "r²SCAN", "starting_structure": "a calculated one from the Materials Project"}, "ground_state": {"method": "r²SCAN", "program": "our DFT code", "energy_above_hull_meV_per_atom": 0, "magnetic_order": "none"}, "notes_on_the_results": {"notes": ["Aligned by the mean electrostatic potential, HSE06's valence-band top lies 0.74 eV below r²SCAN's, and its conduction-band bottom 0.40 eV above r²SCAN's, whose gap is 4.61 eV with the supercell's settings. These values leave out spin–orbit coupling, which narrows the ground state's gap by 0.10 eV. Unless it is said below, a deep level stays put while those edges move, so its depth changes by that edge's shift.", "The level (0/−1) isn't settled, since if the localised hole comes out too deep, it comes out too near the valence band. The crossing (0/−2) doesn't depend on that, and lies 1.41 eV above the valence-band top. At the level (−1/−2) the hole is localised on a single O (one with 3 Lu and 1 Ta neighbours). Its energy is taken from the orbital that it empties, in the distorted cell with that orbital filled, since r²SCAN would spread it out, and moves with the valence-band top from r²SCAN to HSE06.", "At a charge of −2, it has 6 O at 2.07 to 2.37 Å, where Ta had 6 O at 1.87 to 2.20 Å. At a charge of 0, with two unpaired electrons and 64% of the atoms' spin on two O, it has 6 O at 2.12 to 2.27 Å, where Ta had 6 O at 1.87 to 2.20 Å. At a charge of −1 the defect has the localised hole. 69% of its orbital is on one O, with 7% on one Lu and 6% on another O nearby. The first O's 3 bonds to Lu, of 2.07 to 2.15 Å, lengthen by 0.08 Å, and its bond to Ta, of 2.76 Å, lengthens by 0.27 Å. The O moves 0.20 Å relative to those neighbours.", "At a charge of −1 the defect can capture an electron from the conduction-band bottom, which frees 4.00 eV. The atoms then move, by 3.7 amu^½ Å in mass-weighted distance, and give 1.00 eV to phonons, so the emission peaks at 3.01 eV. Of that relaxation, 0.32 eV is the correction for the cell's size, mostly for the ions' polarisation beyond it. The motion and its forces are only those within the cell. By the forces that set off that motion, the phonons' mean energy is 49 meV, and so the Huang–Rhys factor is 21. That makes the band 0.52 eV wide at half its height in the cold, and 0.60 eV at 300 K. The two states' parabolas cross 2.3 eV up, which is the classical barrier to capture without light. Any error in HSE06's gap passes into these energies. Stiff modes rule the phonons' mean energy, so the Huang–Rhys factor is a lower bound. The electron is taken from its band's edge, though by this method it first traps itself in this crystal, by 0.53 eV, which would lower the zero-phonon line by as much. In our tests in GaN, this method's emission peaks were 0.15 to 0.9 eV too low.", "These further numbers aren't settled. A state at a charge of +1 isn't counted, since this method can't put a further, loosely held hole on the same footing as the trapped first one. If it is counted, then by r²SCAN's own states, at +2, +1, 0, −1 and −2, without the trapped one, (+1/0) lies 0.02 eV above the valence-band top. A carrier in a wide orbital is counted from its band edge there, and moves with it from r²SCAN to HSE06. The energy of so spread a hole depends on the cell. At its one k-point, the perfect crystal's highest filled level lies 0.04 eV below the valence-band top.", "By this method a hole also traps itself in the perfect crystal, by 0.47 eV, so no more than the rest of its depth binds it to the defect.", "These numbers aren't settled, and are only for information. Counted from the valence-band top, the runs put the level (0/−1) at 1.07 eV.", "O₂ is taken as no richer than at 1000 K and 1 bar, and all else is at 0 K. With the Fermi level less than 2.61 eV below the conduction-band bottom its energy is below zero, so it would form until it had pushed the Fermi level back."]}, "run_times": {"this_property": ["Our DFT code, r²SCAN single point (12 atoms, 72 k-points): 11 s on 4 vCPUs (Intel Xeon).", "Our DFT code, HSE06 single point with band energies (12 atoms, 40 k-points, bands at 5 k-points): 46 s on 16 vCPUs (AMD EPYC).", "Our DFT code, r²SCAN single point with band energies (12 atoms, 126 k-points, bands at 4 k-points): 14 s on 4 vCPUs (Intel Xeon Platinum 8259CL).", "Our DFT code, r²SCAN DFPT Γ-point phonons, permittivity and Born charges with their ground state (12 atoms, 72 k-points, further k-points of its own for the field's response): 4 s on one H100 GPU.", "pydefect, finite-size charge corrections, 22 runs: 2 to 6 s each on 4 vCPUs, summing to 65 s.", "Its runs, timed or not, include those on the perfect crystal, and any on an element, but not those behind its hull of competing phases."]}}